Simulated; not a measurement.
{"formula": "Pd7AgSb2", "space_group": "I4/mmm", "property": "orbital make-up of the electronic states", "method": {"name": "r²SCAN, with Löwdin's projections of the states", "program": "our DFT code", "known_error": "In our tests on 61 crystals, our DFT code and VASP agreed within 0.05 eV on a centre and 1 point on a share nine times in ten, but another choice of orbitals often changes a share by 10 to 60% of itself, and typically moves a centre by 0.1 eV, or by 0.3 for an early metal's d and 0.7 for a metal's p."}, "notes": ["Our DFT code projects the states on free atoms' orbitals, made orthogonal by Löwdin's method, and our own script averages over energy, so counts and shares are approximate.", "A shell's centre is the mean energy of the middle 80% of its filled states, over all its element's atoms, and its marks are the means around their 10% and 90% points. Its count includes its share of the bonds, so a formally empty shell has one too.", "Energies are from the Fermi level, and states are counted down to −12 eV, or −17 for Sb 5s and Sb 5p. A shell may have gaps between its marks, so its centre is a mean and needn't be a level. Weight in a distant band can pull a mark far out, and the centre too.", "Densities of states are of both spins, and are converged to about 5%, except beside narrow peaks and in dips. Those at the Fermi level are averaged over about 0.1 eV, so beside a steep edge they take in its tail.", "The rest of the states lies in shells that aren't named, such as most elements' outer s, or in no orbital, as between the atoms. Most metals' empty p shells aren't projected on, so their neighbours' counts and shares take in part of that weight.", "These states are calculated without spin–orbit coupling, which would split Sb 5p."], "structure": {"cell": {"a": 4.02, "c": 21.909}, "sites": [["Pd", "2a", 0, 0, 0], ["Pd", "4d", 0, 0.5, 0.25], ["Pd", "8g", 0, 0.5, 0.0907], ["Ag", "2b", 0, 0, 0.5], ["Sb", "4e", 0, 0, 0.1678]], "relaxed_in": "r²SCAN", "starting_structure": "a calculated one from the Alexandria database"}, "values": {"filled_shells": {"Pd 4d": {"electrons_per_atom": 9.4, "centre_eV": -2.82, "lower_mark_eV": -4.9, "upper_mark_eV": -1.1}, "Ag 4d": {"electrons_per_atom": 9.8, "centre_eV": -4.2, "lower_mark_eV": -5.2, "upper_mark_eV": -1.9}, "Sb 5s": {"electrons_per_atom": 1.6, "centre_eV": -10.25, "lower_mark_eV": -11.2, "upper_mark_eV": -3.5}, "Sb 5p": {"electrons_per_atom": 3.2, "centre_eV": -4.33, "lower_mark_eV": -5.9, "upper_mark_eV": -0.9}}, "states_at_the_fermi_level_per_eV_per_atom": 0.34, "mean_states_per_eV_per_atom_in_ranges_from_the_fermi_level": {"−1.5 to 0 eV": 0.99, "−0.3 to 0 eV": 0.39, "0 to 0.3 eV": 0.38, "0 to 1.5 eV": 0.36}, "shares_at_the_fermi_level_percent": {"Pd 4d": 48, "Sb 5p": 25, "Sb 5s": 4, "Ag 4d": 3, "the rest": 20}, "states_at_the_fermi_level_per_eV_per_atom_of_its_element": {"Pd 4d": 0.23, "Ag 4d": 0.1, "Sb 5s": 0.062, "Sb 5p": 0.43}}, "ground_state": {"method": "r²SCAN", "program": "our DFT code", "energy_above_hull_meV_per_atom": 76, "magnetic_order": "none"}, "notes_on_the_results": {"notes": ["Within 1.5 eV of the Fermi level the density of states, per eV and atom and averaged over about 0.1 eV, is highest (1.95) at −1.20 eV. Within 1.5 eV of the Fermi level it is lowest (0.23) at +1.15 eV."]}, "run_times": {"this_property": ["Our DFT code, r²SCAN single point with density of states (10 atoms, 9×9×9 k-mesh, 17×17×17 k-mesh for the density of states): 39 s on 16 vCPUs (Intel Xeon)."]}}